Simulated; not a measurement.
{"formula": "MoRuB", "space_group": "Pnma", "property": "Bader charges", "method": {"name": "r²SCAN, with Bader's analysis of the density", "program": "our DFT code", "known_error": "In our tests on over 100 crystals, our DFT code's and VASP's mean charges of an element differed by 0.01 e in the median, and by about 0.3 e at most, in perchlorates, where our DFT code's match a calculation with all the electrons."}, "notes": ["A Bader charge is not an oxidation state: in a salt it's usually smaller, and in an alloy it also counts how the atoms share the space.", "Our own script averages the atoms' charges, and gives any maximum of the density on a bond between two like atoms of a non-metal or metalloid to those atoms.", "Electrons between the atoms, as in an electride, count as an atom's unless the density has a maximum there."], "values": {"mean_charges_e": {"Mo": 0.8, "Ru": -0.36, "B": -0.44}, "mean_basin_volumes_Å3": {"Mo": 12.7, "Ru": 14.3, "B": 8.0}}, "structure": {"cell": {"a": 6.823, "b": 2.934, "c": 6.98}, "sites": [["Mo", "4c", 0.0246, 0.25, 0.1603], ["Ru", "4c", 0.1642, 0.25, 0.5446], ["B", "4c", 0.2543, 0.25, 0.8418]], "relaxed_in": "r²SCAN", "starting_structure": "a calculated one from the Alexandria database"}, "ground_state": {"method": "r²SCAN", "program": "our DFT code", "energy_above_hull_meV_per_atom": 69, "magnetic_order": "none"}, "run_times": {"this_property": ["Our DFT code, r²SCAN single point with Bader charges (12 atoms, 600 k-points): 34 s on 4 vCPUs (AMD EPYC)."]}}